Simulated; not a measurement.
{"formula": "La6ZnSb2", "space_group": "P-62m", "property": "magnetic moments under pressure", "method": {"name": "r²SCAN+rVV10, from cells of slightly less and more volume with the shape and atoms relaxed, at 0 K", "program": "dft", "known_error": "In our tests of r²SCAN on three strongly magnetic metals, the net moment's fall with pressure was within 12% of the measured one in two of them, but three times too small in YFe₂, and in 29 crystals whose d ln m/d ln V was 1 or more, another meta-GGA found no magnetic order in half, and typically differed by a factor of two in the rest."}, "notes": ["The values leave out spin–orbit coupling.", "The remaining notes are on the crystal's structure and ground state.", "r²SCAN+rVV10 can give a metal moments that are too large, or that the real one lacks, and can choose the wrong order."], "values": {"log_moment_slope_with_log_volume": 1.1, "hydrostatic_bulk_modulus_GPa": 45.3}, "structure": {"cell": {"a": 8.646, "c": 4.518}, "sites": [["La", "3f", 0.4191, 0, 0], ["La", "3g", 0.758, 0, 0.5], ["Zn", "1a", 0, 0, 0], ["Sb", "2d", "1/3", "2/3", 0.5]], "relaxed_in": "r²SCAN+rVV10", "starting_structure": "a calculated one from the Alexandria database"}, "ground_state": {"method": "r²SCAN+rVV10", "program": "dft", "energy_above_hull_meV_per_atom": 25, "magnetic_order": "ferromagnetic"}, "notes_on_the_results": {"notes": ["With 2% less and more volume (steps of 0.02 in ln V), and the shape and atoms relaxed, in the same magnetic order, the pressure changes by +0.94 and −0.88 GPa, which is a bulk modulus of 45.3 GPa. Each 1% of volume changes a by 0.34% and c by 0.32%.", "The integral of the spin density's size, which is 0.67 μB per atom, changes by −2.46% when squeezed and by +1.96% when stretched, so d ln m/d ln V is 1.10. The net moment changes by −0.130 and +0.103 μB per formula unit."]}, "run_times": {"this_property": ["r²SCAN+rVV10 relaxation in a fixed cell, 7 runs (9 atoms, 396 k-points, spin-polarised): from 27 s (1 step) to 53 s (2 steps) on 16 vCPUs (AMD EPYC), summing to 4.9 min."]}}